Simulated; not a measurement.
{"formula": "KGaPH", "space_group": "P3m1", "property": "elastic stiffness", "method": {"name": "r²SCAN, from the stresses under strains of about 1% with the atoms relaxed, at 0 K", "program": "dft", "known_error": "In our tests of r²SCAN on semiconductors and insulators without moments, the bulk modulus was typically 6% from the measured one (167 crystals), and the shear modulus 4%, mostly too high (57)."}, "notes": ["The constants are the independent ones, in Voigt's notation, with x along a and y in the plane of a and b.", "The first three moduli are a polycrystal's, as Hill's means of Reuss's and Voigt's bounds, and they give the sound speeds and the Debye temperature. The hydrostatic bulk modulus is a single crystal's, in the limit of zero pressure. The minimum conductivity is Cahill's estimate of what vibrations alone would carry in the same solid fully disordered, at high temperature, and isn't the crystal's.", "An elastically stable crystal can still have unstable vibrations.", "The remaining notes are on the crystal's structure and ground state.", "The gap in r²SCAN is typically 20 to 30% too narrow, by our tests."], "structure": {"cell": {"a": 3.924, "c": 5.964}, "sites": [["K", "1a", 0, 0, 0], ["Ga", "1b", "1/3", "2/3", 0.4728], ["P", "1c", "2/3", "1/3", 0.6003], ["H", "1b", "1/3", "2/3", 0.1992]], "relaxed_in": "r²SCAN", "starting_structure": "a calculated one, made by putting other elements into a structure from the Materials Project or the Crystallography Open Database and relaxing it with the learned potential PET-OMat"}, "values": {"bulk_modulus_GPa": 40.4, "shear_modulus_GPa": 27.8, "young_modulus_GPa": 67.8, "poisson_ratio": 0.22, "elastically_stable": true, "elastic_constants_GPa": {"C11": 110, "C12": 27.9, "C13": 20.2, "C33": 44.2, "C44": 25.8, "C14": -14.2}, "density_g_per_cm3": 2.94, "hydrostatic_bulk_modulus_GPa": 36.2, "bulk_modulus_bounds_GPa": [36.2, 44.5], "shear_modulus_bounds_GPa": [24.1, 31.5], "universal_anisotropy_index": 1.8, "bulk_over_shear_modulus": 1.45, "young_moduli_along_x_y_z_GPa": [85.1, 85.1, 38.3], "linear_compressibilities_along_x_y_z_per_TPa": [4.56, 4.56, 18.5], "longitudinal_sound_speed_km_per_s": 5.13, "transverse_sound_speed_km_per_s": 3.08, "mean_sound_speed_km_per_s": 3.4, "debye_temperature_K": 374, "minimum_lattice_thermal_conductivity_W_per_m_K": 0.86}, "ground_state": {"method": "r²SCAN", "program": "dft", "energy_above_hull_meV_per_atom": 0, "magnetic_order": "none"}, "run_times": {"this_property": ["r²SCAN relaxation in a fixed cell for the elastic constants, 5 runs (4 atoms, 288 k-points): from 11 s (3 steps) to 33 s (5 steps) on 4 vCPUs (Intel Xeon), summing to 2.1 min."]}}